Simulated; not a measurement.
{"material": "Zn(0001) on VSi₂(11−21) (C40 structure)", "family": "metal films on silicides and a germanide", "design": {"metal": "Zn(0001)", "substrate": "VSi2(11-21)"}, "interface": "Zn(0001) on VSi₂(11−21) (C40 structure)", "metal_structure": "hcp", "model": "A clean film on a clean face, at 0 K. It is strained to a common cell with at least six of its atoms to a layer, and never to a smaller one or a multiple of that, even where the two lattices match, so it usually meets the face at many different sites. The work of adhesion is the work to part them, or twice the metal's surface energy if that is less. The contact angle follows from it by the Young–Dupré equation.", "method": "r²SCAN+rVV10 with PAW at 450 eV, in the DFT code. The learned potential PET-MAD searched for the face's reconstruction and the film's placing, and DFT relaxed the lowest that it found, with the ceramic's lower half held and the film's outer layers rigid. There is no dipole correction. Each material's crystal and surface energy, and an insulator's band edges, were calculated once beforehand, and aren't among this design's timed runs.", "check_against_measurements": {"summary": "No measurement of wetting was found for these crystals, so the values are unchecked. On insulating oxides and halides, the same method's changes were 0.73 J/m² off, against 0.84 for predicting none.", "properties": {}}, "work_of_adhesion_J_per_m2": 1.15, "work_to_part_J_per_m2": 1.82, "work_to_part_before_sides_relax_J_per_m2": 2.14, "work_to_part_by_PET_MAD_J_per_m2": 1.61, "given_back_as_sides_relax_J_per_m2": {"film": 0.2, "ceramic": 0.12}, "contact_angle_degrees": 0, "metal_surface_energy_J_per_m2": 0.58, "ceramic_surface_energy_mean_of_both_faces_J_per_m2": 2.32, "first_layer_above_highest_ceramic_atom_angstrom": 1.93, "first_layer_to_nearest_ceramic_atom": {"Zn–Si": {"least_angstrom": 2.49, "mean_angstrom": 2.64, "film_atoms": 9, "film_atoms_near_the_least": 8, "near_means_within_angstrom": 0.35}, "Zn–V": {"least_angstrom": 2.66, "mean_angstrom": 2.89, "film_atoms": 9, "film_atoms_near_the_least": 6, "near_means_within_angstrom": 0.35}}, "in_the_top_angstrom_of_a_cell_of_the_bare_face": "6 Si and 3 V", "area_angstrom2": 52.6, "film_principal_strains": [-0.0026, -0.0129], "angle_as_laid_between_film_shortest_in_plane_bond_and_face_shortest_repeat_degrees": 0.0, "k_mesh": [4, 4, 1], "crystals": ["VSi₂ is indexed in P6422, with a = 4.522 Å, c = 6.320 Å, as DFT relaxed it. It started from the Crystallography Open Database's entry 1532198, which PET-MAD relaxed first."], "structure_relaxed_by_PET_MAD": {"cell_angstrom": [[-7.771, 0.0, 0.0], [-3.825, -6.765, 0.0], [0.0, 0.0, 27.425]], "elements": ["Si", "V", "Si", "Si", "Si", "V", "Si", "V", "Si", "Si", "V", "Si", "V", "Si", "Si", "Si", "V", "Si", "Si", "V", "Si", "V", "Si", "Si", "Si", "V", "Si", "Si", "V", "Si", "Si", "Si", "V", "Si", "V", "Si", "Zn", "Zn", "Zn", "Zn", "Zn", "Zn", "Zn", "Zn", "Zn", "Zn", "Zn", "Zn", "Zn", "Zn", "Zn", "Zn", "Zn", "Zn", "Zn", "Zn", "Zn", "Zn", "Zn", "Zn", "Zn", "Zn", "Zn", "Zn", "Zn", "Zn", "Zn", "Zn", "Zn", "Zn", "Zn", "Zn"], "positions_angstrom": [[-5.158, -2.202, 5.5], [-3.804, -4.466, 5.677], [-10.249, -6.677, 5.608], [-9.19, -3.807, 5.838], [-7.806, -6.336, 5.809], [-2.78, -1.728, 5.96], [-6.161, -4.355, 6.171], [-7.49, -2.092, 6.332], [-4.861, -6.68, 6.147], [-10.246, -5.252, 7.633], [-5.14, -0.741, 7.686], [-3.84, -2.975, 7.723], [-7.857, -4.631, 7.926], [-2.732, -0.155, 7.974], [-1.468, -2.354, 8.036], [-7.526, -0.596, 8.348], [-4.88, -5.114, 8.372], [-6.181, -2.867, 8.396], [-3.82, -1.474, 9.763], [-2.495, -3.739, 9.802], [-8.956, -5.968, 9.79], [-1.443, -0.853, 10.18], [-7.875, -3.15, 10.139], [-6.606, -5.346, 10.128], [-4.883, -3.6, 10.477], [-6.187, -1.351, 10.518], [-3.54, -5.869, 10.519], [-8.919, -4.538, 11.859], [-7.669, -6.734, 11.944], [-2.576, -2.171, 11.904], [-5.293, -6.057, 12.228], [-7.876, -1.639, 12.237], [-6.584, -3.856, 12.265], [-10.09, -6.536, 12.598], [-3.518, -4.319, 12.584], [-4.894, -2.141, 12.652], [-18.082, -9.616, 14.793], [-16.621, -7.364, 14.728], [-19.269, -11.932, 14.309], [-15.238, -9.644, 14.974], [-14.085, -7.426, 14.31], [-16.699, -11.786, 14.58], [-20.616, -9.801, 13.949], [-19.338, -7.359, 14.573], [-21.849, -11.891, 14.948], [-17.938, -11.124, 17.061], [-16.68, -8.839, 17.02], [-15.384, -6.581, 17.15], [-15.35, -11.109, 17.287], [-14.052, -8.821, 17.232], [-12.837, -6.599, 16.709], [-20.502, -11.072, 17.018], [-19.286, -8.835, 17.122], [-18.003, -6.599, 17.165], [-17.936, -9.586, 19.555], [-16.661, -7.331, 19.555], [-19.211, -11.841, 19.555], [-15.346, -9.586, 19.555], [-14.071, -7.331, 19.555], [-16.62, -11.841, 19.555], [-20.526, -9.586, 19.555], [-19.252, -7.331, 19.555], [-21.801, -11.841, 19.555], [-17.922, -11.09, 21.925], [-16.648, -8.835, 21.925], [-15.373, -6.58, 21.925], [-15.332, -11.09, 21.925], [-14.057, -8.835, 21.925], [-12.782, -6.58, 21.925], [-20.513, -11.09, 21.925], [-19.238, -8.835, 21.925], [-17.963, -6.58, 21.925]]}, "structure_relaxed_by_DFT": {"cell_angstrom": [[-7.771, 0.0, 0.0], [-3.825, -6.765, 0.0], [0.0, 0.0, 27.425]], "elements": ["Si", "V", "Si", "Si", "Si", "V", "Si", "V", "Si", "Si", "V", "Si", "V", "Si", "Si", "Si", "V", "Si", "Si", "V", "Si", "V", "Si", "Si", "Si", "V", "Si", "Si", "V", "Si", "Si", "Si", "V", "Si", "V", "Si", "Zn", "Zn", "Zn", "Zn", "Zn", "Zn", "Zn", "Zn", "Zn", "Zn", "Zn", "Zn", "Zn", "Zn", "Zn", "Zn", "Zn", "Zn", "Zn", "Zn", "Zn", "Zn", "Zn", "Zn", "Zn", "Zn", "Zn", "Zn", "Zn", "Zn", "Zn", "Zn", "Zn", "Zn", "Zn", "Zn"], "positions_angstrom": [[-5.158, -2.202, 5.5], [-3.804, -4.466, 5.677], [-10.249, -6.677, 5.608], [-9.19, -3.807, 5.838], [-7.806, -6.336, 5.809], [-2.78, -1.728, 5.96], [-6.161, -4.355, 6.171], [-7.49, -2.092, 6.332], [-4.861, -6.68, 6.147], [-10.246, -5.252, 7.633], [-5.14, -0.741, 7.686], [-3.84, -2.975, 7.723], [-7.857, -4.631, 7.926], [-2.732, -0.155, 7.974], [-1.468, -2.354, 8.036], [-7.526, -0.596, 8.348], [-4.88, -5.114, 8.372], [-6.181, -2.867, 8.396], [-3.816, -1.48, 9.776], [-2.502, -3.741, 9.821], [-8.952, -5.968, 9.794], [-1.446, -0.872, 10.199], [-7.881, -3.147, 10.146], [-6.6, -5.354, 10.153], [-4.889, -3.6, 10.457], [-6.177, -1.359, 10.516], [-3.563, -5.875, 10.513], [-8.899, -4.537, 11.883], [-7.667, -6.744, 11.945], [-2.557, -2.172, 11.934], [-5.311, -6.081, 12.291], [-7.86, -1.64, 12.236], [-6.55, -3.858, 12.257], [-10.078, -6.517, 12.543], [-3.532, -4.311, 12.53], [-4.882, -2.146, 12.63], [-18.05, -9.547, 14.726], [-16.628, -7.318, 14.661], [-19.237, -11.863, 14.394], [-15.258, -9.587, 14.86], [-14.08, -7.36, 14.416], [-16.685, -11.74, 14.614], [-20.592, -9.749, 13.997], [-19.342, -7.237, 14.494], [-21.832, -11.825, 14.851], [-17.932, -11.069, 16.94], [-16.666, -8.797, 16.974], [-15.37, -6.53, 16.94], [-15.339, -11.058, 17.09], [-14.037, -8.781, 17.006], [-12.802, -6.559, 16.769], [-20.496, -11.016, 16.913], [-19.267, -8.797, 17.022], [-17.979, -6.559, 16.98], [-17.941, -9.55, 19.3], [-16.666, -7.295, 19.3], [-19.216, -11.805, 19.3], [-15.351, -9.55, 19.3], [-14.076, -7.295, 19.3], [-16.626, -11.805, 19.3], [-20.532, -9.55, 19.3], [-19.257, -7.295, 19.3], [-21.806, -11.805, 19.3], [-17.928, -11.053, 21.67], [-16.653, -8.798, 21.67], [-15.378, -6.543, 21.67], [-15.337, -11.053, 21.67], [-14.062, -8.798, 21.67], [-12.787, -6.543, 21.67], [-20.518, -11.053, 21.67], [-19.243, -8.798, 21.67], [-17.968, -6.543, 21.67]]}, "work_of_adhesion_is_capped": "The calculated work to part is larger than the metal's own work of cohesion, so the work of adhesion is the latter. The work to part is the interface's, and a margin of under about 0.1 J/m² doesn't settle which would break first.", "run_times": ["search of a film's placings with PET-MAD (72 atoms): 77 s on 16 vCPUs (AMD EPYC).", "r²SCAN+rVV10 relaxation of a slab, 5 runs (36 to 72 atoms): 32 to 285 s each on 16 vCPUs (AMD EPYC, Intel Xeon)."]}